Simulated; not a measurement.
{"formula": "V4Mo3Sn", "space_group": "P4/mmm", "property": "relaxed structure and formation energy", "method": {"name": "r²SCAN", "program": "dft", "known_error": "On alloys and other crystals with few anions or none in our tests, it missed measured formation enthalpies by 0.05 eV per atom and volumes by 1.5% on average. Its competing phases and elements may have used any of our builds. Put on one zero, their energies agreed within 0.13 meV per atom in nine of ten, but about one magnetic run in fifty ended in another state."}, "notes": ["A learned potential took the relaxation's first steps, and DFT finished it. No distortion of lower symmetry was looked for, except any that an order of spins or orbitals brings, so the crystal may be unstable against one.", "The values with spin–orbit coupling rest on a further run, with no atom moved. All the others leave it out.", "The hull is built from a list of measured and predicted phases of these elements, in the same method. Most of those were relaxed by a learned potential and then loosely by DFT, which in a few left the potential's cell as it was.", "In our tests the cohesive energies of 22 transition metals missed by 0.4 eV per atom on average, and a compound carries its elements' errors in proportion.", "The states at the Fermi level are averaged over about 0.1 eV.", "A label such as Mo1 counts that element's sites, in the structure's order.", "The formation energy is relative to bcc V, bcc Mo and grey Sn.", "Our list of phases has no other structure of this formula, so none was compared.", "r²SCAN puts grey tin, the reference for Sn, about 0.1 eV per atom too far below white tin, the metal (against the real difference in Mehl et al., arXiv:2010.07168). So a metal's formation energy can be about 0.1 eV too high for each Sn atom, as our fit to measured intermetallics also finds, with a wide scatter. That changes its energy above the hull only where elemental Sn is a competing phase."], "structure": {"cell": {"a": 4.392, "c": 6.214}, "sites": [["V", "4i", 0, 0.5, 0.2326], ["Mo", "1a", 0, 0, 0], ["Mo", "1b", 0, 0, 0.5], ["Mo", "1c", 0.5, 0.5, 0], ["Sn", "1d", 0.5, 0.5, 0.5]], "relaxed_in": "r²SCAN", "before_relaxation": {"source": "a calculated one from the Alexandria database", "space_group": "P4/mmm", "cell": {"a": 4.408, "c": 6.265}, "sites": [["V", "4i", 0, 0.5, 0.2322], ["Mo", "1a", 0, 0, 0], ["Mo", "1b", 0, 0, 0.5], ["Mo", "1c", 0.5, 0.5, 0], ["Sn", "1d", 0.5, 0.5, 0.5]]}}, "values": {"formation_energy_eV_per_atom": -0.089, "energy_above_hull_meV_per_atom": 61, "cohesive_energy_eV_per_atom": 4.94, "band_gap_eV": 0.0, "states_at_fermi_level_per_eV_per_atom": 0.52, "unenhanced_sommerfeld_coefficient_mJ_per_K2_per_mol_of_atoms": 1.22, "density_g_per_cm3": 8.46, "volume_Å3_per_atom": 14.98, "magnetic_order": "none", "formation_energy_with_spin_orbit_eV_per_atom": -0.088, "band_gap_with_spin_orbit_eV": 0.0, "states_at_fermi_level_with_spin_orbit_per_eV_per_atom": 0.52, "dimensions_of_bonding": 3, "is_polar": false, "nearest_neighbours_Å": {"V–Mo": 2.63, "V–Sn": 2.75}, "neighbours": {"V": "6 Mo (4 at 2.63 and 2 at 2.75 Å), 2 Sn at 2.75 Å and 6 V (1 at 2.89, 4 at 3.11 and 1 at 3.32 Å)", "Mo1": "8 V at 2.63 Å and 6 Mo at 3.11 Å", "Mo2": "8 V at 2.75 Å, 4 Sn at 3.11 Å and 2 Mo at 3.11 Å", "Mo3": "8 V at 2.63 Å, 4 Mo at 3.11 Å and 2 Sn at 3.11 Å", "Sn": "8 V at 2.75 Å and 6 Mo at 3.11 Å"}, "lowest_mixture_of_other_formulas": [{"formula": "V2Mo3", "space_group": "R-3m", "share_of_atoms": 0.625, "formation_energy_eV_per_atom": -0.137, "structure_is_from": "Alexandria"}, {"formula": "V2Sn", "space_group": "I4/mmm", "share_of_atoms": 0.375, "formation_energy_eV_per_atom": -0.17, "structure_is_from": "OQMD"}], "energy_above_that_mixture_meV_per_atom": 61}, "notes_on_the_results": {"notes": ["No lower state came from starting with parallel or opposed spins."]}, "run_times": {"relaxation_and_ground_state": ["The learned potential PET-OMat, first guess at the structure, which DFT may not use (8 atoms): 10 s on 4 vCPUs (AMD EPYC).", "r²SCAN single point, 11 runs: from 8 s (8 atoms, 256 k-points, light settings) to 32 s (16 atoms, 128 k-points, spin-polarised, light settings) on 4 vCPUs (AMD EPYC), summing to 2.8 min.", "r²SCAN relaxation (8 atoms, 288 k-points, 5 steps): 12 s on 4 vCPUs (AMD EPYC).", "r²SCAN relaxation (8 atoms, 720 k-points, 3 steps): 7 s on 16 vCPUs (AMD EPYC).", "r²SCAN single point with band energies (8 atoms, 392 k-points, bands at 186 k-points): 19 s on 4 vCPUs (AMD EPYC).", "r²SCAN single point with density of states (8 atoms, 245 k-points, 1,960-point k-mesh for the density of states): 15 s on 4 vCPUs (AMD EPYC).", "r²SCAN+SOC single point with density of states (8 atoms, 245 k-points, 1,960-point k-mesh for the density of states): 21 s on 16 vCPUs (AMD EPYC).", "Together these used 22 vCPU-minutes."]}}